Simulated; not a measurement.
{"material": "amorphous W₅₇Cu₄₃", "nominal_atomic_percent": {"Cu": 43.0, "W": 57.0}, "how_its_cells_were_made": "The learned potential PET-MAD-S 1.6 cooled 6 melts of about 100 atoms (starting temperature 2400 to 2600 K) at 19 to 58 K/ps, with its pressure corrected to DFT's, to 45% of their starting temperature, and then to 300 K in a few ps. VASP, in r²SCAN at one k-point, without spin, then relaxed each glass's atoms and volume at 0 K. So fast a quench leaves more disorder than a real glass has, and the composition may really crystallise or unmix.", "caution": "Some of these results are doubtful; see the notes after them.", "cell": "Number 3 of 6. One cell's values scatter about the glass's.", "atoms_in_the_cell": {"Cu": 42, "W": 56}, "structure": {"method": "A learned potential's quench, relaxed in r²SCAN by VASP.", "cubic_cell_side_angstrom": 11.219, "positions_angstrom": {"Cu": [[6.35, 5.87, 4.14], [9.46, 6.36, 5.55], [5.17, 7.85, 4.08], [2.44, 3.4, 5.87], [8.15, 8.79, 1.1], [4.42, 4.62, 4.99], [2.37, 0.14, 8.29], [3.45, 7.0, 5.66], [6.81, 9.37, 2.92], [5.11, 2.94, 2.45], [5.08, 4.83, 8.91], [5.55, 6.25, 6.77], [8.05, 3.29, 7.58], [6.55, 1.0, 3.32], [7.57, 5.03, 6.0], [2.17, 5.33, 4.11], [4.54, 5.29, 2.72], [7.3, 5.37, 8.55], [0.4, 3.68, 2.81], [11.15, 0.32, 8.65], [7.36, 2.43, 1.56], [0.18, 10.81, 10.93], [7.68, 7.92, 4.71], [1.0, 2.0, 7.3], [6.96, 3.43, 4.04], [5.54, 3.34, 11.2], [3.11, 2.34, 0.92], [0.18, 4.08, 6.15], [7.7, 0.0, 1.56], [6.8, 4.79, 1.86], [5.75, 3.59, 6.69], [8.87, 10.39, 10.65], [5.13, 0.79, 1.28], [3.39, 5.04, 7.22], [9.32, 3.8, 4.61], [2.53, 4.71, 1.55], [9.84, 2.39, 6.4], [11.01, 5.46, 4.19], [8.67, 6.51, 1.19], [8.58, 5.74, 3.38], [6.16, 2.69, 8.83], [7.01, 5.65, 10.88]], "W": [[1.01, 7.77, 4.19], [8.54, 0.87, 8.39], [9.72, 5.31, 7.82], [9.45, 3.91, 1.52], [3.06, 9.32, 4.56], [9.47, 1.57, 3.38], [1.06, 4.72, 8.65], [8.72, 10.41, 4.12], [5.92, 9.8, 0.07], [7.64, 10.08, 6.43], [0.57, 3.79, 0.21], [0.43, 10.44, 4.04], [5.96, 7.37, 1.5], [9.78, 9.51, 8.42], [4.48, 5.85, 0.1], [4.74, 1.95, 5.02], [9.98, 5.51, 10.45], [8.25, 3.4, 10.34], [8.27, 7.73, 9.9], [10.18, 8.66, 5.96], [0.71, 1.22, 1.75], [0.66, 1.83, 4.64], [6.88, 9.93, 8.9], [7.85, 7.6, 7.34], [3.63, 8.27, 0.0], [1.12, 6.41, 6.48], [10.37, 2.88, 8.92], [10.31, 0.02, 6.19], [2.89, 0.43, 2.96], [2.78, 2.89, 3.46], [5.52, 0.57, 7.32], [10.06, 10.42, 1.82], [4.4, 9.59, 2.25], [4.36, 1.22, 9.94], [3.04, 4.01, 10.1], [2.67, 0.46, 5.75], [4.16, 9.78, 9.01], [1.49, 9.13, 9.63], [9.9, 8.08, 3.05], [1.39, 9.2, 1.7], [2.95, 7.08, 8.67], [7.52, 1.36, 5.68], [2.82, 10.93, 0.19], [3.53, 2.51, 7.97], [1.42, 1.79, 10.09], [11.13, 7.31, 8.62], [2.94, 7.23, 2.38], [0.16, 6.23, 1.78], [1.6, 6.52, 10.91], [7.01, 1.04, 10.56], [10.55, 8.24, 0.1], [5.6, 7.39, 9.27], [5.13, 8.81, 6.78], [5.35, 10.55, 4.83], [1.62, 9.11, 6.82], [9.68, 1.57, 0.3]]}}, "density": {"method": "The volume that VASP's r²SCAN gave after the learned potential's quench.", "known_error": "Against 31 measured amorphous metals it was 3% high on average, and its root-mean-square error in a change was 9%.", "g_per_cm3": 15.2}, "resistivity": {"method": "Calculated by the Kubo–Greenwood formula, in r²SCAN without spin, by our plane-wave PAW DFT code, at 500 eV on a shifted 3×3×3 mesh. The formula's delta function is broadened to a half-width of 0.1 eV at 1/e of its height. The conductivity is averaged over the axes. The structure is VASP's relaxed one, with no thermal motion, so the temperature enters only by the Fermi function. Spin–orbit coupling, localisation beyond the cell, and a real sample's impurities, voids and surfaces are left out.", "known_error": "It narrowly missed our bar on 93 measured amorphous metals with under 40% of Mn, Fe and Co. It was about 10% low on average, and the root-mean-square error of the logarithm was 26% (32% among films), against 53% for one constant. By a split made afterwards, the 71 that are based on transition metals give 21% against 28%, with 83% of clearly different pairs in the right order, where our bar is 85%. All ten that measure over 300 µΩ cm came out at 0.4 to 0.7 of that. Only one of the 93 held nitrogen, and none was a boride or phosphide of an early transition metal.", "cautions": ["Some of these results are doubtful; see the notes after them."], "at_300_k_microohm_cm": 166.0, "at_other_broadenings_microohm_cm": {"0.05 eV": 188.0, "0.2 eV": 150.0, "0.4 eV": 141.0}, "notes_on_the_results": {"cautions": ["In this cell, the program found no broadening at which the conductivity is level at 300 K.", "Among the checked alloys that were calculated at 100 to 200 µΩ cm, one constant did as well as this method (22%), so a small difference from another such alloy may not be real."]}}, "density_of_states": {"method": "Our sums over the same levels, in r²SCAN without spin, by our plane-wave PAW DFT code, each broadened by exp(−x²/s²) with s = 0.15 eV, and counting both spins.", "known_error": "It wasn't checked against measurements. A measured Sommerfeld coefficient is larger than the bare one, by the electrons' coupling to vibrations and spins.", "at_the_fermi_level_per_ev_and_atom": 0.56}, "notes_on_the_results": {"caution": ["Some or all of this alloy's cells have partly unmixed, into domains about as wide as a cell. So the values can depend on the cell's size, and needn't be a uniform glass's."]}, "run_times": ["r²SCAN ground state and Kubo–Greenwood sums in our DFT code (98 atoms): 297 s on 16 vCPUs (AMD EPYC)."]}